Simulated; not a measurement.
{"series": "Core levels of the products of the adsorption of the hydrogen halides on β-Si₃N₄(10-10) with 4.5 NH₂ and 4.5 NH per nm²", "what_changes": "the halogen", "about": "These values are gathered from the members' own records, and the series may have further members that aren't given here. A pair of members is compared in the methods that have both. The methods disagree on it if two put it in opposite orders, each by more than any stated margin, and it's otherwise too close to tell if one is within that margin. Signs are counted likewise. A percentage is null where the mean size is within the margin. Agreement between methods doesn't show that they're right.", "quantities": [{"quantity": "shift of the named atom's line from the free molecule's, in eV", "methods_and_checks": ["Plane-wave PAW DFT in VASP 6.6.1, as the difference of total energies with and without a core hole, corrected on a surface for the hole's periodic images. Each functional takes the same structure, which r²SCAN+rVV10 in our DFT code relaxed, mostly from a learned potential's proposal. Each element's binding energies are tied to one measured line, so the functionals' agreement on their size shows little, and it's their changes between members that test them. The runs have a frozen core, and on our test molecules r²SCAN's 2p shifts of Al, Si, P and S were on average 6 to 7% larger than all-electron PySCF's, by up to 0.6 eV, and some metals' were off by as large a share or more. A small shift whose initial- and final-state parts nearly cancel can be off by a larger one. A member with unlike atoms of an element gives the sort that its note names. Unless the quantity names an element, that atom can be of another element from one member to the next, as the one that binds comes first. Outside metals each face has its own zero, its vacuum level, so a change of binding energy between faces includes that of their potentials, and spectra wouldn't show it as it stands. Members can differ in their site and coverage, and their own records have the known errors."], "members": [{"member": "HCl", "note": "2p3/2 of Cl (which has no bond to the surface); counted from free HCl's Cl bonded to H; its sort is unchecked against measurements", "r²SCAN": -6.0, "HSE06": -6.07, "PBEsol": -5.89}, {"member": "HBr", "note": "3d5/2 of Br (which has no bond to the surface); counted from free HBr's Br bonded to H; its sort is unchecked against measurements", "r²SCAN": -5.44, "HSE06": -5.49, "PBEsol": -5.32}], "agreement": {"margin": 0.1, "all methods": {"on_each_member's_sign": {"agree": 2, "disagree": 0}, "on_each_pair's_order": {"agree": 1, "disagree": 0}}, "HSE06 against r²SCAN": {"on_each_member's_sign": {"agree": 2, "disagree": 0}, "on_each_pair's_order": {"agree": 1, "disagree": 0}, "mean_difference": -0.06, "mean_absolute_difference_as_percent_of_the_mean_size": 1.0, "mean_absolute_difference_in_changes_between_members_as_percent_of_their_mean_size": 3.6}, "PBEsol against r²SCAN": {"on_each_member's_sign": {"agree": 2, "disagree": 0}, "on_each_pair's_order": {"agree": 1, "disagree": 0}, "mean_difference": 0.115, "mean_absolute_difference_as_percent_of_the_mean_size": 2.0, "mean_absolute_difference_in_changes_between_members_as_percent_of_their_mean_size": 1.8}}}, {"quantity": "shift from the substrate's own line, of a surface atom that the species has changed, in eV", "methods_and_checks": ["Plane-wave PAW DFT in VASP 6.6.1, as the difference of total energies with and without a core hole, corrected on a surface for the hole's periodic images. Each functional takes the same structure, which r²SCAN+rVV10 in our DFT code relaxed, mostly from a learned potential's proposal. Each element's binding energies are tied to one measured line, so the functionals' agreement on their size shows little, and it's their changes between members that test them. The runs have a frozen core, and on our test molecules r²SCAN's 2p shifts of Al, Si, P and S were on average 6 to 7% larger than all-electron PySCF's, by up to 0.6 eV, and some metals' were off by as large a share or more. A small shift whose initial- and final-state parts nearly cancel can be off by a larger one. A member with unlike atoms of an element gives the sort that its note names. Unless the quantity names an element, that atom can be of another element from one member to the next, as the one that binds comes first. Outside metals each face has its own zero, its vacuum level, so a change of binding energy between faces includes that of their potentials, and spectra wouldn't show it as it stands. Members can differ in their site and coverage, and their own records have the known errors."], "members": [{"member": "HCl", "note": "1s of surface N bonded to 3 H and Si; its sort is unchecked against measurements", "r²SCAN": 2.85, "HSE06": 2.85, "PBEsol": 2.62}, {"member": "HBr", "note": "1s of surface N bonded to 3 H and Si; its sort is unchecked against measurements", "r²SCAN": 2.92, "HSE06": 2.94, "PBEsol": 2.69}], "agreement": {"margin": 0.1, "all methods": {"on_each_member's_sign": {"agree": 2, "disagree": 0}, "on_each_pair's_order": {"agree": 0, "disagree": 0, "too_close_to_tell": 1}}, "HSE06 against r²SCAN": {"on_each_member's_sign": {"agree": 2, "disagree": 0}, "on_each_pair's_order": {"agree": 0, "disagree": 0, "too_close_to_tell": 1}, "mean_difference": 0.01, "mean_absolute_difference_as_percent_of_the_mean_size": 0.3, "mean_absolute_difference_in_changes_between_members_as_percent_of_their_mean_size": null}, "PBEsol against r²SCAN": {"on_each_member's_sign": {"agree": 2, "disagree": 0}, "on_each_pair's_order": {"agree": 0, "disagree": 0, "too_close_to_tell": 1}, "mean_difference": -0.23, "mean_absolute_difference_as_percent_of_the_mean_size": 8.0, "mean_absolute_difference_in_changes_between_members_as_percent_of_their_mean_size": null}}}]}